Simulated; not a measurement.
{"step": "the O vacancy + H₂ → 2 H on its cations", "site": "a vacancy of O", "place": "0.9 Å into the amorphous InGaZn₄O₇ from interface 2, amorphous InGaZn₄O₇ over amorphous HfO₂", "stack": "amorphous HfO₂ on amorphous InGaZn₄O₇", "series": ["the reactions of one O vacancy (at O257, a vacancy of O) in a stack of amorphous HfO₂ on amorphous InGaZn₄O₇, by the reagent", "the step the O vacancy + H₂ → 2 H on its cations, at the O vacancy of amorphous InGaZn₄O₇ in a stack of amorphous HfO₂ on amorphous InGaZn₄O₇, by its depth at interface 2, amorphous InGaZn₄O₇ over amorphous HfO₂"], "model": "The clean cell has 263 atoms and is 11.0 × 11.0 Å in the plane. It repeats 14 Å of amorphous InGaZn₄O₇ and 12 Å of amorphous HfO₂, with no vacuum. The periodic stack has 14 Å of amorphous InGaZn₄O₇ and 12 Å of amorphous HfO₂, with two abrupt interfaces and no hydrogen. Both glasses were melted and quenched together, with walls to keep their cations from mixing, on the learned potential NEP89, and then annealed on the learned potential PET-MAD, while a restraint kept the layers from polarising along the normal. This one was chosen from 10 that r²SCAN relaxed, by their energies, gaps, built-in fields and odd coordinations. r²SCAN aged it by keeping whichever of 560 local disturbances lowered it, and relaxed its atoms and its period at a fixed area. It is one model of many possible local structures.", "method": "Plane-wave PAW DFT in our DFT code, with waves that fade out about a cutoff of 510 eV and end at 561, the one k-point (¼, ¼, ¼) and 0.01 eV of Gaussian smearing. A model of springs sketched routes for this step, with its possible partners and the sides from which they meet. PET-MAD and another learned potential followed those, and proposed 3 routes. The meta-GGA r²SCAN took a single point at each one's top, and relaxed the ends of the lowest 2, with all atoms free in a fixed lattice. It ran a climbing-image nudged elastic band of five inner images on 1 of them. The screened hybrid HSE06 then relaxed that route's ends and band again. The values in the double range-separated hybrid HISS are single points on HSE06's structures. The values in r²SCAN+rVV10 and the GGA RPBE are single points on r²SCAN's structures. The periodic images of each stage's fitted dipole are removed by this study's own model of layered dielectrics. Every functional's start, top and end were solved with a search for lower electronic states. This is one step at one site of one model, and another mechanism can be lower. The energies have no vibrations, tunnelling or temperature.", "known_errors": "Against 10 measured activation energies of H₂'s reaction with dangling bonds and of the H's loss, with zero-point terms, HSE06 was 0.35 eV off on average (16% of their size). That missed our marks, but beat predicting no change between like cases. The others' mean misses were: HISS 0.36 eV (17%), r²SCAN 0.39 eV (18%). At the Si and Ge of a channel, its barriers counted from H₂ in the gas were on average 0.33 eV too low (21%), and its energies to free an H atom 0.48 eV too high (18%). Some of the measured barriers count from H₂ dissolved in the oxide, which could move that first error by 0.1 eV (6%) either way. Those are all in Si, SiGe, SiC or SiO₂, and no other material's, passivant's or step's energy was checked. In 162 cases drawn at random, a wider search from another seed found a top over 0.1 eV lower in r²SCAN for 11, by up to 1.05 eV (65% of its barrier). In 124 cases, VASP's r²SCAN barrier on the same structures differed by 0.01 eV on average (0.9%). A site alone was relaxed once from the clean stack's structure, with no search for lower forms. ", "notes": ["In HSE06 the program warned that an end may lie above its minimum, which would make the barrier from it too low.", "In HSE06 the path passes a well of at least 0.23 eV, so it is more than one step, and only one of its tops was climbed.", "In r²SCAN the path passes a well of at least 0.25 eV, so it is more than one step, and only one of its tops was climbed."], "conventions": "The reaction energy is the end's less the start's. Each is this route's own local minimum, with the reactants or the products side by side, and their lowest form can lie well under it. Atoms keep their numbers in the clean stack, but for added ones and the site's own H, which follow those, and z runs across the layers. Each near atom is given in one periodic image, so a bond may cross the cell's edge. An IAO charge is an atom's charge in our DFT code's intrinsic atomic orbitals.", "bonds_in_HSE06": {"broken": ["In18–Zn45", "Hf181–O237", "Hf183–H265", "H264–H265"], "formed": ["In18–H265", "Zn41–H264", "Zn45–H265", "Hf179–O237", "Hf181–O251"]}, "barrier_eV": {"HSE06": 0.43, "HISS": 0.51, "r²SCAN": 0.37, "r²SCAN+rVV10": 0.39, "RPBE": 0.35}, "reverse_barrier_eV": {"HSE06": 0.84, "HISS": 1.05, "r²SCAN": 0.73, "r²SCAN+rVV10": 0.73, "RPBE": 0.52}, "reaction_energy_eV": {"HSE06": -0.41, "HISS": -0.55, "r²SCAN": -0.37, "r²SCAN+rVV10": -0.34, "RPBE": -0.17}, "eV over the neutral site alone and H₂ in the gas": {"start": {"HSE06": 0.77, "HISS": 0.68, "r²SCAN": 0.66, "r²SCAN+rVV10": 0.53, "RPBE": 1.25}, "top": {"HSE06": 1.2, "HISS": 1.19, "r²SCAN": 1.03, "r²SCAN+rVV10": 0.91, "RPBE": 1.6}, "end": {"HSE06": 0.35, "HISS": 0.14, "r²SCAN": 0.29, "r²SCAN+rVV10": 0.19, "RPBE": 1.08}}, "agreement_of_the_functionals": {"spread_of_the_barrier": "0.16 eV, or 37% of HSE06's barrier", "all_give_the_reaction_energy_one_sign": true}, "paths": {"HSE06": {"distance_along_it_angstrom": [0.0, 1.87, 3.65, 5.33, 6.19, 7.74, 9.0], "uncorrected_energy_eV": [0.0, 0.19, 0.31, 0.09, 0.09, 0.43, -0.41], "lengths_angstrom": {"In18–Zn45": [2.57, 2.6, 2.59, 2.57, 2.59, 2.67, 2.91], "In18–H265": [2.98, 2.57, 2.4, 2.75, 2.66, 2.07, 1.83], "Zn41–H264": [3.76, 2.86, 2.16, 2.19, 2.12, 1.86, 1.69], "Zn45–H264": [3.21, 3.17, 3.09, 3.0, 2.95, 2.89, 3.15], "Zn45–H265": [2.88, 2.61, 2.4, 2.62, 2.58, 2.06, 1.68], "Hf179–O237": [2.99, 2.99, 2.95, 2.84, 2.33, 2.34, 2.31], "Hf181–O237": [2.37, 2.38, 2.42, 2.49, 3.0, 3.0, 3.03], "Hf181–O251": [2.88, 2.87, 2.88, 2.86, 2.43, 2.39, 2.35], "Hf183–H264": [2.2, 2.18, 2.19, 3.07, 2.89, 2.18, 2.03], "Hf183–H265": [2.17, 2.13, 2.53, 3.01, 2.91, 2.87, 3.83], "H264–H265": [0.76, 0.78, 0.77, 0.76, 0.77, 0.96, 2.13]}}, "r²SCAN": {"distance_along_it_angstrom": [0.0, 1.59, 3.15, 4.9, 5.65, 7.28, 8.54], "uncorrected_energy_eV": [0.0, 0.19, 0.33, 0.15, 0.08, 0.37, -0.37], "lengths_angstrom": {"In18–Zn45": [2.56, 2.59, 2.59, 2.57, 2.58, 2.65, 2.9], "In18–H265": [2.97, 2.56, 2.31, 2.7, 2.68, 2.08, 1.84], "Zn41–H264": [3.74, 3.01, 2.05, 2.24, 2.13, 1.83, 1.67], "Zn45–H264": [3.21, 3.14, 3.07, 2.91, 2.93, 2.87, 3.14], "Zn45–H265": [2.86, 2.55, 2.28, 2.5, 2.57, 2.02, 1.65], "Hf179–O237": [3.0, 3.01, 2.94, 2.81, 2.33, 2.35, 2.32], "Hf181–O237": [2.38, 2.38, 2.44, 2.52, 2.96, 2.97, 3.01], "Hf181–O251": [2.84, 2.84, 2.84, 2.81, 2.57, 2.52, 2.45], "Hf183–H264": [2.2, 2.18, 2.12, 2.9, 2.96, 2.2, 2.03], "Hf183–H265": [2.17, 2.12, 2.58, 2.84, 2.91, 2.87, 3.82], "H264–H265": [0.76, 0.77, 0.8, 0.77, 0.77, 0.96, 2.13]}}}, "hydrogen's_vibrations_in_r²SCAN": {"moving_atoms_with_all_others_held": ["H264", "H265"], "harmonic_modes_per_cm": {"start": [352, 518, 546, 947, 1081, 4112], "top": [433, 635, 726, 1029, 1075, 1642], "end": [591, 677, 1146, 1295, 1447, 1538], "H₂ in the gas": [4437]}, "note": "The top's unstable mode needs atoms that are held here, so it isn't among these, and the top's zero-point term keeps a mode too many.", "zero_point_energy_to_add_eV": {"barrier": {"H": -0.125, "D": -0.088}, "top_over_H₂_in_the_gas": {"H": 0.07, "D": 0.05}, "reverse_barrier": {"H": -0.072, "D": -0.051}, "reaction_energy": {"H": -0.053, "D": -0.038}}}, "rates": {"about": "Estimates as (kT/h) exp(−barrier/kT), with any zero-point term above, and with no entropy or tunnelling. They are for atoms that already lie as at that end, so the supply of a reactant isn't in them. A barrier under 0.15 eV has none, nor has a path with no top between its ends, or an end that is held or that lies over a dip. The isotope ratio is from the harmonic partition functions of the modes above. An error of 0.1 eV is a factor of 18 at 125 °C, and of 6 at 400 °C.", "forward at 125 °C": {"log10_per_second": {"HSE06": 9.1, "HISS": 8.0, "r²SCAN": 9.8, "r²SCAN+rVV10": 9.6, "RPBE": 10.1}, "spread_in_decades": 2.1, "rate_over_that_with_D_for_every_moving_H": 3.2}, "forward at 400 °C": {"log10_per_second": {"HSE06": 10.9, "HISS": 10.3, "r²SCAN": 11.3, "r²SCAN+rVV10": 11.2, "RPBE": 11.5}, "spread_in_decades": 1.2, "rate_over_that_with_D_for_every_moving_H": 1.9}, "reverse at 125 °C": {"log10_per_second": {"HSE06": 3.2, "HISS": 0.5, "r²SCAN": 4.6, "r²SCAN+rVV10": 4.6, "RPBE": 7.2}, "spread_in_decades": 6.7, "rate_over_that_with_D_for_every_moving_H": 1.6}, "reverse at 400 °C": {"log10_per_second": {"HSE06": 7.4, "HISS": 5.8, "r²SCAN": 8.2, "r²SCAN+rVV10": 8.2, "RPBE": 9.8}, "spread_in_decades": 4.0, "rate_over_that_with_D_for_every_moving_H": 1.2}}, "electrons_in_HSE06": {"gap of amorphous InGaZn₄O₇, eV": 2.47, "start": {"iao_charges": {"H264": 0.04, "H265": 0.04, "Zn45": 1.35, "Zn41": 1.5, "In18": 0.27, "Hf183": 1.4}, "localised orbitals over the valence edge of amorphous InGaZn₄O₇": [{"eV": 1.45, "spin": "both", "filling": 1.0, "largest_shares": {"In18": 0.26, "Zn45": 0.2, "O126": 0.08, "O263": 0.07}}]}, "top": {"iao_charges": {"H264": -0.28, "H265": -0.02, "Zn45": 1.4, "Zn41": 1.49, "In18": 0.55, "Hf183": 1.43}, "localised orbitals over the valence edge of amorphous InGaZn₄O₇": [{"eV": 1.7, "spin": "both", "filling": 1.0, "largest_shares": {"H264": 0.16, "H265": 0.14, "In18": 0.14, "Zn45": 0.12}}]}, "end": {"iao_charges": {"H264": -0.45, "H265": -0.29, "Zn45": 1.52, "Zn41": 1.48, "In18": 0.88, "Hf183": 1.41}, "localised orbitals over the valence edge of amorphous InGaZn₄O₇": [{"eV": 0.43, "spin": "both", "filling": 1.0, "largest_shares": {"H264": 0.3, "O223": 0.08, "Zn41": 0.08, "O244": 0.08}}]}}, "ends_in_HSE06": {"start": [{"atom": "H264", "bonds_angstrom": {"H265": 0.76}}, {"atom": "H265", "bonds_angstrom": {"H264": 0.76, "Hf183": 2.173}, "bond_angles_degrees": [82.0]}, {"atom": "Zn45", "bonds_angstrom": {"O242": 1.936, "O249": 2.064, "O255": 2.103, "In18": 2.568}, "bond_angles_degrees": [79.2, 88.3, 97.9, 108.9, 118.2, 157.7]}, {"atom": "Zn41", "bonds_angstrom": {"O223": 1.934, "O244": 1.941, "O73": 2.077, "O222": 2.138}, "bond_angles_degrees": [81.3, 88.4, 93.4, 108.4, 121.0, 147.3]}, {"atom": "In18", "bonds_angstrom": {"O197": 2.164, "O126": 2.212, "O252": 2.25, "O263": 2.305, "Zn45": 2.568}}, {"atom": "Hf183", "bonds_angstrom": {"O120": 2.0, "O186": 2.012, "O108": 2.039, "O133": 2.046, "O244": 2.086, "H265": 2.173}}], "end": [{"atom": "H264", "bonds_angstrom": {"Zn41": 1.693, "Hf183": 2.03}, "bond_angles_degrees": [108.9]}, {"atom": "H265", "bonds_angstrom": {"Zn45": 1.675, "In18": 1.826}, "bond_angles_degrees": [112.2]}, {"atom": "Zn45", "bonds_angstrom": {"H265": 1.675, "O242": 1.945, "O255": 1.956, "O249": 2.109}, "bond_angles_degrees": [81.5, 84.0, 87.8, 112.6, 123.8, 150.3]}, {"atom": "Zn41", "bonds_angstrom": {"H264": 1.693, "O223": 1.981, "O244": 2.066, "O73": 2.208, "O222": 2.232}}, {"atom": "In18", "bonds_angstrom": {"H265": 1.826, "O197": 2.083, "O126": 2.107, "O263": 2.155, "O252": 2.183}}, {"atom": "Hf183", "bonds_angstrom": {"O120": 1.997, "O108": 2.024, "H264": 2.03, "O244": 2.074, "O186": 2.107, "O133": 2.135}}]}, "near_atoms_in_HSE06_angstrom": {"start": {"H265": [-0.97, -0.15, -2.06], "H264": [-1.37, -0.58, -1.58], "Zn45": [0.38, 1.92, -0.58], "In18": [-1.54, 0.8, 0.71], "Zn41": [0.58, -2.13, 1.23], "O108": [1.2, -0.26, -2.81], "O197": [-2.73, -0.8, -0.13], "Hf183": [0.25, -1.94, -2.17], "O222": [0.63, -0.76, 2.86], "O263": [-2.43, 1.68, -1.23], "O244": [1.3, -2.64, -0.5], "O242": [2.12, 2.1, -1.41], "O223": [-1.23, -2.58, 1.72], "O249": [1.03, 3.19, 0.91], "Zn58": [-2.31, -2.73, 0.03], "O120": [-1.44, -2.93, -1.75], "O252": [-2.62, 0.13, 2.56], "Zn60": [-1.45, -1.17, 3.39], "O255": [-0.1, 3.07, -2.28], "Hf179": [3.22, 0.47, -2.02], "O126": [-2.16, 2.78, 1.47], "Ga2": [-0.56, 3.62, 1.8], "Hf148": [-3.99, 0.33, -1.55], "O133": [-0.71, -1.73, -3.96], "O211": [-1.29, 0.94, -4.01], "Zn51": [-4.03, -0.66, 1.4], "O73": [1.41, -3.38, 2.67], "Ga5": [1.76, -1.94, 3.78], "In17": [2.8, 3.77, -0.16], "Hf146": [0.34, -0.04, -4.8], "O226": [-4.52, 1.11, 0.48], "O214": [-3.43, -0.98, -3.13], "O186": [1.4, -3.25, -3.17], "Zn30": [-3.86, 2.98, 0.37], "O237": [2.82, -0.25, -4.89], "Hf181": [2.52, -0.98, -7.13], "O251": [1.53, -3.32, -8.46]}, "top, those over 0.1 Å from the start": {"H265": [0.0, 0.0, 0.0], "H264": [0.2, -0.93, -0.14], "Zn45": [0.36, 1.91, -0.7], "In18": [-1.71, 0.94, 0.67], "Zn41": [0.54, -2.26, 1.12], "O108": [0.99, -0.18, -2.53], "Hf183": [0.31, -2.0, -2.04], "O244": [1.37, -2.96, -0.52], "Hf179": [3.17, 0.44, -2.2], "O126": [-2.18, 2.9, 1.41], "In17": [2.85, 3.66, -0.17], "Hf146": [0.39, -0.07, -4.66], "Zn30": [-3.99, 3.05, 0.41], "O237": [2.69, -0.2, -4.39], "Hf181": [2.44, -1.15, -7.24], "O251": [1.66, -3.13, -8.32]}, "end, those over 0.1 Å from the start": {"H265": [-0.04, 0.97, 0.48], "H264": [-0.11, -1.05, -0.19], "Zn45": [0.39, 2.0, -0.77], "In18": [-1.85, 0.86, 0.69], "Zn41": [0.43, -2.04, 1.08], "O108": [1.0, -0.16, -2.52], "Hf183": [0.29, -1.97, -1.96], "O222": [0.54, -0.71, 2.86], "O263": [-2.28, 1.54, -1.31], "O244": [1.41, -2.94, -0.51], "O242": [2.19, 2.14, -1.49], "O223": [-1.33, -2.6, 1.79], "Hf179": [3.17, 0.46, -2.21], "O126": [-2.12, 2.84, 1.34], "O133": [-0.66, -1.71, -3.85], "Zn51": [-4.13, -0.71, 1.4], "Ga5": [1.68, -1.92, 3.72], "In17": [2.88, 3.69, -0.18], "Hf146": [0.41, -0.08, -4.63], "Zn30": [-3.98, 3.07, 0.44], "O237": [2.69, -0.19, -4.38], "Hf181": [2.45, -1.16, -7.23], "O251": [1.68, -3.11, -8.3]}}, "other_routes_in_r²SCAN": ["Its end relaxed to quite another structure."], "run_times": ["r²SCAN relaxation in our DFT code (263 atoms): 108 s on 16 vCPUs (AMD EPYC).", "r²SCAN single point with a search for lower states in our DFT code, 5 runs (262 to 264 atoms): 173 to 351 s each on 32 vCPUs (AMD EPYC, Intel Xeon).", "sketches of the reaction's routes from a model of springs: 6 s on 2 vCPUs (AMD EPYC).", "searches for saddles and their ends with a learned potential, and not DFT (264 atoms): 73 s on one shared H100.", "r²SCAN single point in our DFT code, 3 runs (264 atoms): 96 to 115 s each on 16 vCPUs (AMD EPYC).", "r²SCAN relaxation of a reaction's end in our DFT code, 5 runs (262 to 264 atoms): 250 to 715 s each on 16 vCPUs (AMD EPYC).", "search of the reaction's routes with the learned potential PET-MAD (264 atoms): 989 s on 16 vCPUs (AMD EPYC).", "r²SCAN elastic band in our DFT code (264 atoms): 1,314 s on 32 vCPUs (AMD EPYC).", "HSE06 relaxation in our DFT code (263 atoms): 42 s on one H200.", "HSE06 single point with a search for lower states in our DFT code (263 atoms): 1,211 s on 32 vCPUs (AMD EPYC).", "HSE06 relaxation of a reaction's end in our DFT code, 3 runs (262 to 264 atoms): 26 to 33 s each on one H200.", "HSE06 elastic band in our DFT code (264 atoms): 277 s on one H200.", "HSE06 single point with a search for lower states in our DFT code, 4 runs (262 to 264 atoms): 63 to 75 s each on one H200.", "HISS single point with a search for lower states in our DFT code, 4 runs (262 to 264 atoms): 87 to 106 s each on one H200.", "HISS single point with a search for lower states in our DFT code (263 atoms): 1,617 s on 32 vCPUs (AMD EPYC).", "RPBE single point with a search for lower states in our DFT code, 5 runs (262 to 264 atoms): 125 to 321 s each on 32 vCPUs (AMD EPYC, Intel Xeon).", "r²SCAN+rVV10 single point with a search for lower states in our DFT code, 5 runs (262 to 264 atoms): 144 to 433 s each on 32 vCPUs (AMD EPYC, Intel Xeon).", "r²SCAN displacements of hydrogen in our DFT code, 3 runs (264 atoms): 819 to 1,109 s each on 16 vCPUs (AMD EPYC, Intel Xeon)."]}